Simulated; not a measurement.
{"formula": "CaZrS3", "space_group": "Pnma", "property": "point defect", "of": {"defect": "interstitial S"}, "method": {"name": "r²SCAN supercell at one k-point, searched from several starting structures in PBEsol, corrected for its size, and set against HSE06's band edges", "program": "VASP 6.6.1, with our DFT code for the band edges and the permittivity, and pydefect 0.10.1 for the correction"}, "notes": ["Charges from +6 to −2 were calculated, in a supercell of 60 atoms whose images lie 9.6 Å apart. There, at one mean-value k-point, away from Γ, VASP relaxed 30 defect structures with PBEsol, and then, with r²SCAN, the best at each charge that the defect held. A relaxation stops, often at its first step in the second functional, once it is predicted to gain under 4 meV more in the first or 8 meV in the second, and that gain is counted. One that runs out of steps may have up to 50 meV left. The size correction (after Kumagai and Oba) uses a static permittivity of 45 to 46 by axis.", "The remaining notes are on the crystal's structure and ground state.", "The gap in r²SCAN is typically 20 to 30% too narrow, by our tests."], "caution": "Some of these results are doubtful; see the notes after them.", "structure": {"cell": {"a": 7.056, "b": 9.623, "c": 6.556}, "sites": [["Ca", "4c", 0.0921, 0.25, 0.4671], ["Zr", "4a", 0, 0, 0], ["S", "4c", 0.4648, 0.25, 0.6253], ["S", "8d", 0.1904, 0.5635, 0.683]], "relaxed_in": "r²SCAN", "starting_structure": "a calculated one from the Materials Project"}, "values": {"host_band_gap_eV": 2.03, "stable_charges": null, "transition_levels": [{"charges": "+6/+4", "above_valence_band_eV": null, "below_conduction_band_eV": null}, {"charges": "+4/+3", "above_valence_band_eV": null, "below_conduction_band_eV": null}, {"charges": "+3/+2", "above_valence_band_eV": 0.17, "below_conduction_band_eV": 1.86}, {"charges": "+2/0", "above_valence_band_eV": 0.58, "below_conduction_band_eV": 1.45}, {"charges": "0/-2", "above_valence_band_eV": 1.93, "below_conduction_band_eV": 0.09}], "formation_energy_with_fermi_level_at_valence_band_top_eV": {"+6": -0.32, "+4": null, "+3": 0.1, "+2": 0.27, "0": 1.43, "-2": 5.3}, "formation_energy_with_fermi_level_in_mid_gap_eV": 1.43, "growth_for_these_energies": {"favours_the_defect": "most", "chemical_potentials_from_elements_at_0_K_eV": {"S": -0.29}, "in_equilibrium_with": ["the phases into which the crystal would decompose, in its place", "solid ZrS₂ from the Materials Project", "solid ZrS₃ from the Materials Project"]}, "opposite_growth": {"chemical_potentials_from_elements_at_0_K_eV": {"S": -1.36}, "in_equilibrium_with": ["the phases into which the crystal would decompose, in its place", "solid ZrS₂ from the Materials Project", "solid Ca₆ZrS₈ from our own calculations", "solid CaZr₄S₈ (structure by analogy)"], "adds_to_formation_energy_eV": 1.07}, "unpaired_electrons": {"+6": 0, "+4": 0, "+3": 1, "+2": 0, "0": 0, "-2": 0}}, "ground_state": {"method": "r²SCAN", "program": "our DFT code", "energy_above_hull_meV_per_atom": 29, "magnetic_order": "none"}, "notes_on_the_results": {"notes": ["Aligned by the mean electrostatic potential, HSE06's valence-band top lies 0.33 eV below r²SCAN's, and its conduction-band bottom 0.15 eV above r²SCAN's, whose gap is 1.55 eV with the supercell's settings. Unless it is said below, a deep level stays put while those edges move, so its depth changes by that edge's shift.", "The level (+2/0) takes more than one electron at once (negative U), and there the charge +1 lies 0.28 eV higher. The level (0/−2) is where those two charges cross, but the charge −1 may be stable between them, since the search for a trapped hole found only one that has at most a quarter of its orbital on any one atom, and whose depth this method can't give. Such a carrier can still be a small polaron that one atom shares with its neighbours. By r²SCAN or r²SCAN+rVV10, with the self-interaction taken out, most that we examined had over two thirds of their orbital on seven atoms. The charge of 0 may not be stable at all, since the state at a charge of −1 may lie lower.", "At a charge of −2, it has 2 Zr at 2.54 to 2.58 Å, 2 Ca at 2.71 to 2.76 Å and 4 S at 2.71 to 3.02 Å, and 2 S atoms have moved 0.7 to 0.8 Å away from it. At a charge of 0, it has 1 S at 2.08 Å, and one S atom has moved 0.9 Å away from it. At a charge of +2, it has 1 S at 2.07 Å, and 3 S atoms have moved 0.6 to 0.8 Å off their sites. At a charge of +3, with one unpaired electron and 63% of the atoms' spin on three S, it has 1 S at 2.03 Å, and 3 S atoms have moved 0.7 to 0.8 Å off their sites. At a charge of +6, it has 2 S at 2.10 Å, and one S atom has moved 1.9 Å off its site.", "At a charge of +4 it or the atoms near it can rearrange, but the best such structure that was found misses being stable by 0.27 eV where it comes nearest: it has 2 S at 2.08 Å, and one S atom has moved 1.5 Å off its site.", "These energies put the crystal 29 meV per atom above its competing phases of other formulas, which is within the functional's error, so it is taken as level with them, which narrows the chemical potentials' range or fixes them. From its element at 0 K, whatever else that would form, it costs 0.29 eV less.", "The following capture's numbers are only for information, and aren't settled, since the energy of one of its two charges isn't. At a charge of +2 the defect can capture an electron from the conduction-band bottom, which frees 1.17 eV. Its luminescence isn't settled, since with the atoms held the charge of +1 didn't stay on the defect, so these numbers are only for information. The atoms then move, by 7.2 amu^½ Å in mass-weighted distance, and give 1.12 eV to phonons, so the emission peaks at 0.05 eV. Of that relaxation, 0.11 eV is the correction for the cell's size, mostly for the ions' polarisation beyond it. The motion and its forces are only those within the cell. By the forces that set off that motion, the phonons' mean energy is 19 meV, and so the Huang–Rhys factor is 58. That makes the band 0.35 eV wide at half its height in the cold, and 0.58 eV at 300 K. The two states' parabolas cross 0.00 eV up, which is the classical barrier to capture without light. Any error in HSE06's gap passes into these energies. This capture is at the level (+2/+1), 0.86 eV above the valence-band top and 1.17 eV below the conduction-band bottom. That isn't among the levels above, since the state at a charge of +1 misses being stable by 0.28 eV where it comes nearest. In that state, with one unpaired electron and 55% of the atoms' spin on three S, it has 1 S at 2.05 Å, and one S atom has moved 0.9 Å away from it.", "That near the valence-band top, and at so high a charge, (+3/+2) may not lie in the gap at all, given the error of the correction for the cell's size. At a charge of +6 the correction for the cell's size is 2.5 eV. It takes the charge as a point, and hasn't been tested here at so high a charge, so what rests on that state is less sure than usual.", "These further numbers aren't settled. A state at a charge of −1 isn't counted, since a carrier might trap itself more deeply. If it is counted, then by r²SCAN's own states, at +6, +5, +4, +3, +2, +1, 0, −1 and −2, the metastable (−1/−2) lies 0.65 eV below the conduction-band bottom. At a charge of −1 the search for a trapped hole found one that is bound by 1.30 eV, but only 23% of it lies on its leading atom. The distortion that traps the hole costs 0.65 eV, so that its light would peak at 0.08 eV.", "The closed shell at a charge of +4 came out unstable beside a stable open one, from whose structure it wasn't started. So a lower form or spin of it may have been missed, and its energy and levels aren't settled.", "These numbers aren't settled, and are only for information. The charges that came out stable are +6, +3, +2, 0 and −2. With the Fermi level at the valence-band top, the formation energy came out at 0.21 eV at a charge of +5, 0.23 eV at +4 and 1.13 eV at +1. Counted from the valence-band top, the runs put the level (+6/+3) at 0.14 eV.", "With the Fermi level less than 0.05 eV above the valence-band top its energy is below zero, so it would form until it had pushed the Fermi level back.", "The size correction reaches 2.5 eV, so the energy at a charge of +6 is less sure. The level (+3/+2) lies inside r²SCAN's own valence band, and would leave the gap if it moved with that edge to HSE06's. The level (0/−2) lies inside r²SCAN's own conduction band, and would leave the gap if it moved with that edge to HSE06's. The level (0/−2) lies so near the conduction-band bottom that the charge −2 may not be stable. Each charge's spin was chosen at a k-point that splits degenerate levels, and in PBEsol unless another came close there, so a higher one may be the true one. Only its likeliest places were calculated, so a lower one may have been missed. Only the nearest neighbours are listed, so longer bonds may be left out."], "on_the_method": {"known_error": "This sort of defect wasn't checked systematically, but donors' levels deeper than 0.1 eV were 0.4 eV from measured ones on average, and anion vacancies' 0.6 eV; formation energies were 0.5 eV off for Schottky and Frenkel pairs, nearly all in halides, and a like calculation of neutral oxygen vacancies was 0.8 eV off."}}, "run_times": {"this_property": ["Our DFT code, r²SCAN single point (20 atoms, 24 k-points): 12 s on 4 vCPUs (AMD EPYC).", "Our DFT code, HSE06 single point with band energies (20 atoms, 24 k-points, bands at 5 k-points): 3.0 min on 16 vCPUs (AMD EPYC).", "Our DFT code, r²SCAN single point with band energies (20 atoms, 54 k-points, bands at 4 k-points): 20 s on 4 vCPUs (AMD EPYC).", "Our DFT code, r²SCAN DFPT Γ-point phonons, permittivity and Born charges with their ground state (20 atoms, 36 k-points, 210-point k-mesh for the density and further k-points of its own for the field's response): 2.6 min on 16 vCPUs (AMD EPYC).", "pydefect, finite-size charge corrections, 44 runs: 2 to 4 s each on 4 vCPUs, summing to 92 s.", "Its runs, timed or not, include those on the perfect crystal, and any on an element, but not those behind its hull of competing phases."]}}